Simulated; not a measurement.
{"property": "XPS core-level shifts at a defect", "host": "β-Si₃N₄", "formula": "Si3N4", "space_group": "P6_3/m", "defect": "an interstitial O next to an interstitial O", "symbol": "O_i–O_i(0)", "charge": 0, "series": ["Core-level shifts of O in β-Si₃N₄", "Core-level shifts of the host's atoms around an interstitial guest next to an interstitial O in β-Si₃N₄"], "method": "Every value is calculated by DFT, and not measured, in the plane-wave PAW program VASP 6.6.1. The cell has 168 sites, on a lattice from r²SCAN in our DFT code, with one mean-value k-point, a cutoff of 410 eV and the PAW files N, O and Si_GW. The start is the lowest state of this charge in an earlier search of many sites, shapes and spins, in r²SCAN and HSE06. Its relaxation is in the meta-GGA r²SCAN, as a closed shell. That state's bonds, charges and core levels are used to choose at most three atoms, within 5.5 Å of the defect. On that structure, r²SCAN, the screened hybrid HSE06 and the GGA PBEsol give each one's binding energy as the difference of two total energies (ΔSCF), without and with a whole core hole. Its electron leaves the cell, the valence electrons relax, and the atoms and the other core electrons are held. The hole has no spin, and there is no spin–orbit coupling. Such an energy holds a constant of the PAW file, so only its shift is given, from a reference in the same supercell. Our own code aligns each cell with the perfect one by its far atoms' core levels, and takes out the potential of a charged defect's images, as Kumagai and Oba's point charges (Phys. Rev. B 89, 195205) in the crystal's calculated static permittivity. Bader charges are from critic2, with the smooth valence density summed in the whole density's basins, so they can differ from all-electron ones. The warm-ups start from neutral atoms' density, which in a charged cell draws a harmless warning from VASP's mixer (BRMIX).", "definitions": "A positive shift is to a higher binding energy. It's that between two peaks of one sample, with one Fermi level, in the limit of few defects. A defect that moves the Fermi level also moves all the peaks together, which isn't counted. A charged defect's own potential is counted, with no screening by free carriers or by a nearby defect of the other sign. The initial-state part is from the Kohn–Sham core level in the ground state, and the screening part is the rest, which is negative where the electrons screen the hole better than at the reference. The final state is the one that an SCF with a closed shell reached, and there are no satellites, widths or intensities. Few atoms lie beside a dilute defect, so a shift doesn't show that its peak could be seen. A small v is a vacancy.", "lab_check": "This method missed its lab check, whose mark was a mean miss of 25%. On 36 shifts of a host's atom with one or two known bonds changed, r²SCAN's mean miss was 0.63 eV, or 56% of the measured shifts' mean size (59% in HSE06 and 52% in PBEsol). Of the 34 that were measured at 0.3 eV or more, it gave 33 the right sign and 1 almost no shift, but it gave the smaller shift of Si–H in silicon the wrong sign. All are lines of O, C, Si, Ge or As, so no metal's line was checked, and none was measured at a lone defect in a bulk crystal. They are of the same bond at a surface, at an interface or in a film, where its strain, screening and charge differ. Our shift was too large in 13 of the 14 where our defect was charged (mostly O–H), and too small in 15 of the 22 where it was neutral. On 6 shifts between two forms of a guest, mostly in heavily doped or implanted samples, r²SCAN's mean miss was 2.55 eV (89%), with every sign right. Most of that miss is from two shifts in SiO₂ between forms of opposite charge, which it made about 2.5 times too large.", "known_error": "In our tests in r²SCAN, a cell about twice as large moved 35 shifts at 16 charged defects by a mean 0.02 eV (1.5% of their mean size) and at most 0.08, and 12 shifts at 6 neutral ones by a mean 0.04 eV (6%) and at most 0.15, at a deep defect in silicon. A cutoff of 600 eV with harder PAW files for the light elements moved 20 shifts by a mean 0.01 eV (0.7%). Like atoms' core levels in the perfect cells differ by up to 0.04 eV, and mostly by under 0.01, so a shift of under 0.1 eV means little. Searching 61 defects again, with three times the random moves, found a lower state at 7 of their 183 stable charges (4%).", "lines": [{"line": "O 1s", "atom": "O2", "which": "the defect's own O", "neighbours_in_r²SCAN": "2 Si at 1.61 to 1.71 Å", "Bader_charge_in_r²SCAN_e": -1.57, "against": "the line of O_N(+1) in the same crystal", "shift_eV": {"r²SCAN": -3.18, "HSE06": -3.17, "PBEsol": -2.99}, "agreement_between_methods": "The three methods agree on the sign. They span 0.19 eV, or 6% of their mean size.", "parts_in_r²SCAN_eV": {"initial_state": -3.1, "screening": -0.08}, "alignment_and_images_included_in_r²SCAN_eV": -0.34, "reference_sites_in_r²SCAN": [{"neighbours": "3 Si at 1.80 Å", "Bader_charge_e": -1.69}]}, {"line": "O 1s", "atom": "O3", "which": "the defect's own O", "neighbours_in_r²SCAN": "2 Si at 1.58 to 1.83 Å", "Bader_charge_in_r²SCAN_e": -1.6, "against": "the line of O_N(+1) in the same crystal", "shift_eV": {"r²SCAN": -3.31, "HSE06": -3.32, "PBEsol": -3.16}, "agreement_between_methods": "The three methods agree on the sign. They span 0.16 eV, or 5% of their mean size.", "parts_in_r²SCAN_eV": {"initial_state": -3.4, "screening": 0.09}, "alignment_and_images_included_in_r²SCAN_eV": -0.34, "reference_sites_in_r²SCAN": [{"neighbours": "3 Si at 1.80 Å", "Bader_charge_e": -1.69}]}, {"line": "N 1s", "atom": "N1", "which": "part of the defect itself, on no site of N's own or sharing one", "neighbours_in_r²SCAN": "1 N at 1.25 Å and 1 Si at 1.72 Å", "Bader_charge_in_r²SCAN_e": -0.68, "against": "the mean line of N's sites in the perfect crystal", "note": "With the hole the lowest empty level lies only 0.02 eV in r²SCAN and 0.02 eV in PBEsol above the highest filled one, at this k-point, and the far atoms feel only part of the charge that they do of a hole in the perfect crystal (58% in r²SCAN and 52% in PBEsol). So some charge may have fallen towards that hole, or another final state may lie close by, and this shift is less sure.", "shift_eV": {"r²SCAN": 1.22, "HSE06": 1.78, "PBEsol": 1.0}, "agreement_between_methods": "The three methods agree on the sign. They span 0.78 eV, or 59% of their mean size.", "parts_in_r²SCAN_eV": {"initial_state": 2.07, "screening": -0.85}, "alignment_and_images_included_in_r²SCAN_eV": 0.09, "reference_sites_in_r²SCAN": [{"share": 0.75, "neighbours": "3 Si at 1.73 to 1.74 Å", "Bader_charge_e": -2.31, "shift_from_the_mean_eV": 0.1}, {"share": 0.25, "neighbours": "3 Si at 1.73 Å", "Bader_charge_e": -2.31, "shift_from_the_mean_eV": -0.3}]}], "structure_in_r²SCAN": {"shape": "One N lies 0.84 Å from a 4-fold site of Si, with 1 N at 1.25 Å and 1 Si at 1.72 Å. One O lies 0.80 Å from a 3-fold site of N, with 2 Si at 1.61 to 1.71 Å. One O lies between the sites, with 2 Si at 1.58 to 1.83 Å. Of the host's other atoms, these have drawn apart: Si–N from 1.73 to 2.75 Å. The site of N that holds O is of kind 1 of 2, which has 3 Si at 1.73 to 1.74 Å in the perfect crystal.", "largest_force_eV_per_Å": 0.02, "triplet_above_the_closed_shell_at_this_structure_and_k_point_eV": 0.96, "nearest_and_most_shifted_atoms": {"columns": "atom, x, y and z (Å from the defect's middle), Bader charge (e), and initial-state shift (eV; N 1s, O 1s and Si 2p) from its own site in the perfect crystal, or for one of the defect's own atoms from its reference", "rows": ["N1 -0.263 -1.194 -0.888 -0.68 +2.07", "O2 0.575 -0.299 1.002 -1.57 -3.10", "O3 -0.312 1.493 -0.115 -1.60 -3.40", "N4 -0.766 -2.334 -1.006 -1.10 +3.44", "Si5 -0.808 0.416 -1.160 +3.10 -0.44", "Si6 -0.651 -0.541 2.014 +3.10 -0.09", "Si7 1.389 1.078 0.411 +3.13 +0.24", "N8 0.048 0.378 -2.643 -2.23 +0.30", "N9 1.799 2.032 -1.097 -2.28 -0.56", "N10 2.879 0.017 0.359 -2.27 -0.38", "Si11 0.697 -3.414 -1.033 +3.07 +0.22", "N12 0.104 0.031 3.449 -2.32 -0.36", "N13 -0.871 -2.247 1.876 -2.30 +0.16", "N14 2.036 -2.368 -1.041 -2.29 -0.02", "N15 1.979 -2.334 1.881 -2.30 -0.20", "Si16 2.723 -1.701 0.429 +3.08 -0.10", "N17 1.512 2.012 1.887 -2.30 -0.36", "Si18 -2.548 -2.904 -1.038 +3.05 +0.57", "N19 -0.864 -2.145 -3.856 -2.30 +0.48"]}, "references": {"O_N(+1)": "One O lies on a 3-fold site of N, with 3 Si at 1.80 Å. The site of N that holds O is of kind 2 of 2, which has 3 Si at 1.73 Å in the perfect crystal."}, "primitive_cell_Å": ["0.0000 0.0000 -2.9061", "3.8027 -6.5865 0.0000", "-7.6055 0.0000 0.0000"], "supercell_matrix": [[0, 2, 1], [0, 1, -1], [-4, -1, 0]], "nearest_image_Å": 13.2}, "run_times": ["r²SCAN relaxation in VASP, with core levels and a triplet's single point, 2 runs (168 to 170 atoms): 621 to 918 s each on 16 vCPUs (AMD EPYC, Intel Xeon).", "r²SCAN relaxation of the perfect cell in VASP, with core levels and Bader charges (168 atoms): 447 s on 16 vCPUs (AMD EPYC).", "r²SCAN single point in VASP, and its Bader charges in critic2, 3 runs (168 to 170 atoms): 265 to 393 s each on 16 vCPUs (AMD EPYC).", "r²SCAN single points without a core hole and with each, in VASP, from a semilocal warm-up, 3 runs (168 to 170 atoms): 317 to 846 s each on 16 vCPUs (AMD EPYC).", "HSE06 single point without a core hole, in VASP, from a semilocal warm-up, 3 runs (168 to 170 atoms): 684 to 1,005 s each on 16 vCPUs (AMD EPYC, Intel Xeon).", "HSE06 single point with a core hole, in VASP, from a semilocal warm-up, 6 runs (168 to 170 atoms): 758 to 1,209 s each on 16 vCPUs (AMD EPYC, Intel Xeon).", "PBEsol single points without a core hole and with each, in VASP, from a semilocal warm-up, 3 runs (168 to 170 atoms): 159 to 449 s each on 16 vCPUs (AMD EPYC, Intel Xeon).", "PBEsol single point without a core hole, in VASP, from a semilocal warm-up (168 atoms): 168 s on 16 vCPUs (AMD EPYC)."]}